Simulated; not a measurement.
{"formula": "RbZrCl5", "space_group": "C2/c", "property": "refractive index and optical absorption", "method": {"name": "r²SCAN+rVV10 by independent particles, moved to HSE06's gap, without excitons, local fields, phonons or spin–orbit coupling", "program": "dft", "known_error": "In our tests on 54 crystals with direct gaps over 1.2 eV, it missed the refractive index measured below the gap by 3% on average, while Abbe numbers were about a quarter too high, and absorption near the edge was often only half the measured."}, "notes": ["The onsets rest on HSE06's gap, which is too narrow in such halides, and leave out excitons, which lower a real edge and so take back part of that error. In our tests on five, that gap lay from 1.5 eV under the measured edge of absorption to 0.3 above it.", "Coordinates of k are in the reciprocal axes of the conventional cell.", "The remaining notes are on the crystal's structure and ground state.", "The gap of a halide in r²SCAN+rVV10 is typically 25 to 35% too narrow, by our tests."], "caution": "The crystal's structure or ground state is in some doubt; see the notes after the results.", "values": {"refractive_index_at_long_wavelengths": 1.83, "electronic_permittivity": 3.36, "refractive_index_at_589_nm": 1.89, "refractive_index_at_589_nm_by_polarisation": {"at 5° from c": 1.81, "along b": 1.92, "nearly perpendicular to the bc plane": 1.92}, "birefringence_at_long_wavelengths": 0.092, "birefringence_at_589_nm": 0.111, "abbe_number": 21, "onset_of_direct_absorption_at_1_per_μm_eV": 4.27, "onset_above_band_gap_eV": 0.1, "onset_of_direct_absorption_at_10_per_μm_eV": 4.47, "direct_absorption_at_589_nm_per_μm": 0, "efficiency_of_an_ideal_solar_cell_0.5_μm_thick_by_direct_absorption_percent": 0.0}, "structure": {"cell": {"a": 11.951, "b": 7.174, "c": 10.362, "beta": 114.46}, "sites": [["Rb", "4e", 0, 0.4982, 0.25], ["Zr", "4a", 0, 0, 0], ["Cl", "4e", 0, 0.0308, 0.25], ["Cl", "8f", 0.1277, 0.2782, 1.0486], ["Cl", "8f", 0.1781, 0.1986, 0.6027]], "relaxed_in": "r²SCAN+rVV10", "starting_structure": "a calculated one from the Alexandria database"}, "ground_state": {"method": "r²SCAN+rVV10", "program": "dft", "energy_above_hull_meV_per_atom": 73, "magnetic_order": "none"}, "notes_on_the_results": {"notes": ["Every transition is moved up by 0.87 eV, which makes the least direct gap 4.22 eV, as in HSE06. The band gap in HSE06 is 4.17 eV, and without phonons nothing is absorbed between the two.", "The transition across r²SCAN+rVV10's least direct gap, at a point near k = (0.27, 0.18, 0), is forbidden or nearly so: its Kane energy 2|p|²/m is under 0.01 eV. The first transition at that point whose mean Kane energy is 1 eV or more lies 1.09 eV higher.", "Some polarisation reaches 1 per μm at 4.26 eV, and at 4.38 eV all of them do, a spread of 0.12 eV. The first polarisation lies perpendicular to the bc plane and the last along c, 90° apart.", "Up to 11 eV, the mean ε₂, smoothed by 0.1 eV, has peaks of 4.9 at 5.4 eV and 3.4 at 8.3 eV.", "The remaining notes are on the crystal's structure and ground state.", "The crystal's relaxation moved far from the starting structure."]}, "run_times": {"this_property": ["HSE06 single point with band energies (14 atoms, 15 k-points, bands at 8 k-points): 32 s on 16 vCPUs (Intel Xeon).", "r²SCAN+rVV10 single point with independent-particle optics (14 atoms, 48 k-points, 138 bands, k·p interpolation between the k-points): 1.7 min on 4 vCPUs (Intel Xeon).", "r²SCAN+rVV10 single point with independent-particle optics (14 atoms, 48 k-points, 1 k-point for the optics, 41 empty bands): 43 s on 4 vCPUs (Intel Xeon).", "Together these used 18 vCPU-minutes."]}}